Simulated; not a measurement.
{"formula": "W2RhIr", "space_group": "Pmm2", "property": "relaxed structure and formation energy", "method": {"name": "r²SCAN", "program": "dft", "known_error": "On alloys and other crystals with few anions or none in our tests, it missed measured formation enthalpies by 0.05 eV per atom and volumes by 1.5% on average. Its competing phases and elements may have used any of our builds. Put on one zero, their energies agreed within 0.13 meV per atom in nine of ten, but about one magnetic run in fifty ended in another state."}, "notes": ["A learned potential took the relaxation's first steps, and DFT finished it. No distortion of lower symmetry was looked for, except any that an order of spins or orbitals brings, so the crystal may be unstable against one.", "The values with spin–orbit coupling rest on a further run, with no atom moved. All the others leave it out.", "The hull is built from a list of measured and predicted phases of these elements, in the same method. Most of those were relaxed by a learned potential and then loosely by DFT, which in a few left the potential's cell as it was.", "In our tests the cohesive energies of 22 transition metals missed by 0.4 eV per atom on average, and a compound carries its elements' errors in proportion.", "The states at the Fermi level are averaged over about 0.1 eV.", "A label such as W1 counts that element's sites, in the structure's order.", "The formation energy is relative to bcc W, fcc Rh and fcc Ir.", "Our list of phases has no other structure of this formula, so none was compared."], "values": {"formation_energy_eV_per_atom": -0.226, "energy_above_hull_meV_per_atom": 24, "cohesive_energy_eV_per_atom": 7.35, "band_gap_eV": 0.0, "states_at_fermi_level_per_eV_per_atom": 0.64, "unenhanced_sommerfeld_coefficient_mJ_per_K2_per_mol_of_atoms": 1.51, "density_g_per_cm3": 18.65, "volume_Å3_per_atom": 14.75, "magnetic_order": "none", "formation_energy_with_spin_orbit_eV_per_atom": -0.219, "band_gap_with_spin_orbit_eV": 0.0, "states_at_fermi_level_with_spin_orbit_per_eV_per_atom": 0.63, "dimensions_of_bonding": 3, "is_polar": true, "nearest_neighbours_Å": {"W–Rh": 2.71, "W–Ir": 2.72}, "neighbours": {"W1": "4 Ir at 2.72 Å, 4 Rh (2 at 2.75 and 2 at 2.80 Å) and 4 W (2 at 2.76 and 2 at 2.78 Å) [anticuboctahedron]", "W2": "4 Rh at 2.71 Å, 4 W (2 at 2.76 and 2 at 2.78 Å) and 4 Ir (2 at 2.77 and 2 at 2.78 Å) [anticuboctahedron]", "Rh": "8 W (4 at 2.71, 2 at 2.75 and 2 at 2.80 Å), 2 Rh at 2.76 Å and 2 Ir at 2.80 Å [anticuboctahedron]", "Ir": "8 W (4 at 2.72, 2 at 2.77 and 2 at 2.78 Å), 2 Ir at 2.76 Å and 2 Rh at 2.80 Å [anticuboctahedron]"}, "lowest_mixture_of_other_formulas": [{"formula": "WIr", "space_group": "Pmma", "share_of_atoms": 0.5, "formation_energy_eV_per_atom": -0.301, "structure_is_from": "the Materials Project"}, {"formula": "WRh2", "space_group": "Pnma", "share_of_atoms": 0.375, "formation_energy_eV_per_atom": -0.264, "structure_is_from": "Alexandria"}, {"formula": "W", "share_of_atoms": 0.125}], "energy_above_that_mixture_meV_per_atom": 24}, "structure": {"cell": {"a": 2.756, "b": 4.445, "c": 4.817}, "sites": [["W", "1a", 0, 0, 0], ["W", "1b", 0, 0.5, 0.3459], ["Rh", "1c", 0.5, 0, 0.495], ["Ir", "1d", 0.5, 0.5, 0.8469]], "relaxed_in": "r²SCAN", "before_relaxation": {"source": "a calculated one from the Open Quantum Materials Database", "space_group": "Pmm2", "cell": {"a": 2.775, "b": 4.469, "c": 4.854}, "sites": [["W", "1a", 0, 0, 0], ["W", "1b", 0, 0.5, 0.342], ["Rh", "1c", 0.5, 0, 0.495], ["Ir", "1d", 0.5, 0.5, 0.8454]]}}, "notes_on_the_results": {"notes": ["No lower state came from starting with parallel or opposed spins."]}, "run_times": {"relaxation_and_ground_state": ["The learned potential PET-MAD, first guess at the structure, which DFT may not use (4 atoms): 10 s on 4 vCPUs (AMD EPYC).", "r²SCAN single point, 12 runs: from 6 s (4 atoms, 144 k-points, spin-polarised) to 21 s (8 atoms, 256 k-points, spin-polarised, light settings) on 4 vCPUs (AMD EPYC), summing to 2.5 min.", "r²SCAN relaxation (4 atoms, 616 k-points, 6 steps): 16 s on 4 vCPUs (AMD EPYC).", "r²SCAN relaxation (4 atoms, 3,520 k-points, 6 steps): 25 s on 16 vCPUs (AMD EPYC).", "r²SCAN single point with band energies (4 atoms, 672 k-points, bands at 569 k-points): 20 s on 4 vCPUs (AMD EPYC).", "r²SCAN single point with density of states (4 atoms, 2,592 k-points): 28 s on 4 vCPUs (AMD EPYC).", "r²SCAN+SOC single point with density of states (4 atoms, 2,592 k-points): 29 s on 16 vCPUs (AMD EPYC).", "Together these used 29 vCPU-minutes."]}}